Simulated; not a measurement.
{"formula": "HfSnO3", "space_group": "R-3", "property": "effective masses", "method": {"name": "r²SCAN+rVV10 without spin–orbit coupling or phonons, as the bare bands' conductivity masses, averaged over each edge's carriers at 300 K", "program": "The DFT code and BoltzTraP2 26.3.1", "known_error": "In our tests against HSE06 with spin–orbit coupling, r²SCAN's mean masses were 8% off for the electrons of 12 semiconductors and 13% off for the holes of nine, which were mostly too light."}, "notes": ["A carrier's mass is the harmonic mean over directions.", "The distance to the next band is the least at one k-point, among the states within 0.1 eV of the edge.", "Coordinates of k are in the reciprocal axes of the conventional cell.", "The remaining notes are on the crystal's structure and ground state.", "The gap in r²SCAN+rVV10 is typically 20 to 30% too narrow, by our tests."], "caution": "The crystal's structure or ground state is in some doubt; see the notes after the results.", "values": {"electron_mass_mₑ": 1.1, "electron_masses_by_direction_mₑ": {"in the ab plane": 0.92, "along c": 2.2}, "electron_density_of_states_mass_mₑ": 4.2, "effective_density_of_conduction_states_at_300_K_per_cm3": 2.2e+20, "conduction_bottom_at": "near k = (0.33, 0.25, 0.13)", "distance_to_the_next_conduction_band_eV": 0.32, "hole_mass_mₑ": 0.57, "hole_masses_by_direction_mₑ": {"in the ab plane": 0.51, "along c": 0.75}, "hole_density_of_states_mass_mₑ": 0.56, "effective_density_of_valence_states_at_300_K_per_cm3": 1.1e+19, "valence_top_at": "Γ", "distance_to_the_next_valence_band_eV": 2.13}, "structure": {"cell": {"a": 5.376, "c": 20.384}, "sites": [["Hf", "6c", 0, 0, 0.1674], ["Sn", "6c", 0, 0, 0.3921], ["O", "18f", 0.0014, 0.3442, 0.5539]], "relaxed_in": "r²SCAN+rVV10", "starting_structure": "a calculated one from the Materials Project"}, "ground_state": {"method": "r²SCAN+rVV10", "program": "dft", "energy_above_hull_meV_per_atom": 149, "magnetic_order": "none"}, "notes_on_the_results": {"notes": ["The remaining notes are on the crystal's structure and ground state.", "Learned potentials relaxed some other structures of this formula and put them higher, and DFT didn't calculate them, so one may still be lower."]}, "run_times": {"this_property": ["r²SCAN+rVV10 single point with band energies, 2 runs (10 atoms, 81 k-points): 7 s (bands at 1 k-point) and 14 s (bands at 56 k-points) on 4 vCPUs (AMD EPYC).", "r²SCAN+rVV10 single point with band energies, 4 runs (10 atoms, 81 k-points): from 10 s (bands at 268 k-points) to 21 s (bands at 320 k-points) on 16 vCPUs (AMD EPYC), summing to 57 s.", "BoltzTraP2, band interpolation and Boltzmann transport (10 atoms, 3 bands, 576 irreducible k-points): 5 s on 4 vCPUs (AMD EPYC).", "Together these used 17 vCPU-minutes."]}}